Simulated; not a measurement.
{"formula": "NdCuIn", "space_group": "P-62m", "property": "surface energy and work function", "of": {"face": "(1 0 -1 0)", "termination": "half a plane of NdCuIn, with In at 1.60 Å beneath it as cut"}, "method": {"name": "r²SCAN on a slab", "program": "our DFT code", "known_error": "In our r²SCAN tests, work functions were 0.2 eV too low on average and up to 0.7 (37 faces of 16 crystals), and five elements' mean surface energies within 21% of measurement; compounds' are untested."}, "notes": ["The surface stress is rough: in our test on one face of a metal, it went from 0.8 to 1.9 N/m with the mesh and the thickness.", "The cut leaves half of one plane on each side, and a face that ends in a whole plane can have very different values.", "The cut breaks 12.9 Nd–Cu (3.06 to 3.11 Å), 12.9 Nd–In (3.41 Å), 9.7 Cu–In (2.77 to 2.89 Å), 6.4 In–In (3.20 Å) and 6.4 Nd–Nd (3.92 Å) bonds per nm², for the two new faces together.", "The slab is bare and stoichiometric. A learned potential (PET-OMat) chose its cut and starting positions, from which r²SCAN relaxed it. A reconstruction may have been missed, and no other thickness was tried.", "The remaining notes are on the crystal's structure and ground state.", "Nd is calculated as trivalent, with its 4f electrons held in the core, so their moment and levels are left out. Its PAW file is pslibrary's, regenerated with an added f projector that was set by agreement with VASP."], "values": {"surface_energy_J_per_m2": 1.25, "work_function_eV": 3.76, "tensile_surface_stress_averaged_over_directions_N_per_m": 0.9, "outer_atoms_move_out_from_slab_middle_A": {"Cu": -0.3, "In": 0.05, "Nd": -0.16}}, "structure": {"cell": {"a": 7.509, "c": 4.133}, "sites": [["Nd", "3f", 0.4147, 0, 0], ["Cu", "1a", 0, 0, 0], ["Cu", "2d", "1/3", "2/3", 0.5], ["In", "3g", 0.7543, 0, 0.5]], "relaxed_in": "r²SCAN", "starting_structure": "a calculated one from the Materials Project", "slab": {"atoms": 36, "thickness_A": 13.0, "surface_cell": {"a": 4.13, "b": 15.02, "gamma": 90.0}}}, "ground_state": {"method": "r²SCAN", "program": "our DFT code", "energy_above_hull_meV_per_atom": 0, "magnetic_order_without_4f_moments": "none"}, "notes_on_the_results": {"notes": ["Another cut of this face gives 1.25 J/m²."]}, "run_times": {"this_property": ["The learned potential PET-OMat, first guess at the structure, which DFT may not use (9 atoms): 10 s on 4 vCPUs (AMD EPYC).", "The learned potential PET-OMat, screening and relaxations of candidate slabs, 3 runs (at most 112 atoms): from 29 s (1 face) to 5.1 min (11 faces) on 16 vCPUs, summing to 6.3 min.", "Our DFT code, r²SCAN relaxation in a fixed cell, 5 runs (cell with vacuum): from 24 s (27 atoms, 25 k-points, 4 steps) to 4.8 min (72 atoms, 15 k-points, 5 steps) on 16 vCPUs, summing to 9.2 min.", "Our DFT code, r²SCAN single point, 7 runs: from 24 s (27 atoms, 64 k-points, cell with vacuum) to 3.4 min (36 atoms, 56 k-points, cell with vacuum) on 16 vCPUs, summing to 11 min.", "Our DFT code, r²SCAN single point, 3 runs (9 atoms): from 36 s (1,024 k-points) to 3.4 min (1,176 k-points) on 4 vCPUs (Intel Xeon), summing to 5.9 min.", "Together these used 7.5 vCPU-hours.", "These runs were for 5 cuts of its faces together."]}}